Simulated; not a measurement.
{"formula": "BaSnF4", "space_group": "P4/nmm", "property": "point defect", "of": {"defect": "interstitial H"}, "method": {"name": "r²SCAN+rVV10 supercell at one k-point, searched from several starting structures in PBEsol, relaxed in VASP, given its energies by single points in our DFT code, corrected for its size, and set against HSE06's band edges", "program": "VASP 6.6.1 for the supercells' structures, with our DFT code for their energies, our DFT code for the band edges and the permittivity, and pydefect 0.10.1 for the correction", "known_error": "Hydrogen's levels were 0.07 eV from measured ones on average in eight semiconductors, though in wide gaps it came out deep where a shallow state is also seen; formation energies were 0.5 eV off for Schottky and Frenkel pairs, nearly all in halides, and a like calculation of neutral oxygen vacancies was 0.8 eV off. All those tests but the oxygen vacancies' had VASP's energies for the supercells, and not our DFT code's. The cells weren't relaxed again in our DFT code, which would usually change the energies only slightly."}, "notes": ["Charges from +1 to −1 were calculated, in a supercell of 60 atoms whose images lie 9.6 Å apart. There, at one mean-value k-point, away from Γ, VASP relaxed twelve defect structures with PBEsol, and then, with r²SCAN+rVV10, the best at each charge that the defect held. A relaxation stops, often at its first step in the second functional, once it is predicted to gain under 4 meV more in the first or 8 meV in the second, and that gain is counted. One that runs out of steps may have up to 50 meV left. The size correction (after Kumagai and Oba) uses a static permittivity of 8 to 34 by axis.", "Only its likeliest places were calculated, so a lower one may have been missed. Only the nearest neighbours are listed, so longer bonds may be left out. HSE06 often makes so wide a gap too narrow, by a few tenths of an eV or, in the widest, by over 2 eV, so levels may lie further from one edge or both than is given, and one just inside the true gap may be missed. The edges' error also passes into the formation energies of charged states, and of those with a shallow or localised carrier.", "The remaining notes are on the crystal's structure and ground state.", "The gap of a halide in r²SCAN+rVV10 is typically 25 to 35% too narrow, by our tests."], "caution": "Some of these results are doubtful; see the notes after them.", "structure": {"origin_choice": 2, "cell": {"a": 4.307, "c": 10.822}, "sites": [["Ba", "2c", 0.25, 0.25, 0.1367], ["Sn", "2c", 0.25, 0.25, 0.6199], ["F", "2a", 0.75, 0.25, 0], ["F", "2c", 0.25, 0.25, 0.8116], ["F", "4f", 0.75, 0.25, 0.3186]], "relaxed_in": "r²SCAN+rVV10", "starting_structure": "a calculated one from the Materials Project"}, "values": {"host_band_gap_eV": 4.4, "stable_charges": [1, -1], "transition_levels": [{"charges": "+1/-1", "above_valence_band_eV": 2.67, "below_conduction_band_eV": 1.73}], "formation_energy_with_fermi_level_at_valence_band_top_eV": {"+1": -0.92, "0": 2.66, "-1": 4.42}, "formation_energy_with_fermi_level_in_mid_gap_eV": 1.28, "growth_for_these_energies": {"favours_the_defect": "most", "chemical_potentials_from_elements_at_0_K_eV": {"H": -0.71}, "in_equilibrium_with": ["H₂ gas at 1000 K and 1 bar"]}}, "ground_state": {"method": "r²SCAN+rVV10", "program": "our DFT code", "energy_above_hull_meV_per_atom": 0, "magnetic_order": "none"}, "notes_on_the_results": {"notes": ["Aligned by the mean electrostatic potential, HSE06's valence-band top lies 0.43 eV below r²SCAN+rVV10's, and its conduction-band bottom 0.19 eV above r²SCAN+rVV10's, whose gap is 3.78 eV with the supercell's settings. These values leave out spin–orbit coupling, which narrows the ground state's gap by 0.02 eV. Unless it is said below, a deep level stays put while those edges move, so its depth changes by that edge's shift.", "The formation energies and levels are from single points in our DFT code with r²SCAN+rVV10, at the same k-point, on the structures that VASP relaxed: the perfect cell's and the defect's at charges of +1, 0 and −1. The elements' energies are our DFT code's too, as the chemical potentials are. The structures, the spins and the orbitals that decide which states count are VASP's. So are r²SCAN's own gap and band edges above.", "The level (+1/−1) takes more than one electron at once (negative U), and there the charge 0 lies 0.91 eV higher.", "At a charge of +1, it has 2 F at 1.10 to 1.20 Å. At a charge of −1, it has 2 Sn at 2.06 Å, 1 F at 2.36 Å and 1 Ba at 2.73 Å, and one F atom has moved 1.4 Å away from it.", "At a charge of −1 at least one starting structure didn't settle, or rearranged the whole cell, and is left out.", "H₂ is taken as no richer than at 1000 K and 1 bar, and all else is at 0 K. Steam and hydrogen's other gaseous compounds are counted only as solids at 0 K, so in a crystal that hydrogen reduces easily the true formation energy is higher. With the Fermi level less than 0.92 eV above the valence-band top its energy is below zero, so it would form until it had pushed the Fermi level back."]}, "run_times": {"this_property": ["Our DFT code, r²SCAN single point, 2 runs (12 atoms): 11 s (64 k-points) and 20 s (196 k-points) on 4 vCPUs (AMD EPYC).", "Our DFT code, r²SCAN single point with band energies, 5 runs (12 atoms): from 8 s (64 k-points, bands at 4 k-points) to 13 s (64 k-points, bands at 42 k-points) on 4 vCPUs (AMD EPYC), summing to 50 s.", "Our DFT code, HSE06 single point with band energies (12 atoms, 36 k-points, bands at 3 k-points): 40 s on 16 vCPUs (AMD EPYC).", "Our DFT code, r²SCAN DFPT Γ-point phonons, permittivity and Born charges with their ground state (12 atoms, 64 k-points, further k-points of its own for the field's response): 21 s on 16 vCPUs (AMD EPYC).", "pydefect, finite-size charge corrections, 12 runs: 2 to 3 s each on 4 vCPUs (AMD EPYC), summing to 32 s.", "Our DFT code, r²SCAN+rVV10 single point, 4 runs (1 k-point): from 41 s (60 atoms) to 89 s (61 atoms, spin-polarised) on 4 vCPUs (Intel Xeon), summing to 3.6 min.", "Our DFT code, r²SCAN+rVV10 single point with band energies (12 atoms, 147 k-points, bands at 4 k-points): 18 s on 4 vCPUs (Intel Xeon).", "Its runs, timed or not, include those on the perfect crystal, and any on an element, but not those behind its hull of competing phases."]}}